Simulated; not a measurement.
{"formula": "La3Mg2Sb3O14", "space_group": "R-3m", "property": "Seebeck coefficient against doping and temperature", "of": {"carriers": "electrons"}, "method": {"name": "Boltzmann equation at a constant relaxation time, on r²SCAN's bands with spin–orbit coupling", "program": "The DFT code and BoltzTraP2 26.3.1", "known_error": "In our only tests with gaps over 1 eV in r²SCAN, on three oxides and TiCoSb, whose gaps reach 2.2 eV, it fell short of all 14 measured coefficients, typically by a third."}, "notes": ["BoltzTraP2 interpolated the bands from 73 k-points that symmetry leaves distinct, and misses further points near the edges by about 3 meV.", "Each mass is that of one parabolic band with as many electrons and the same conductivity or Seebeck coefficient.", "The values without an axis are for grains of all orientations side by side.", "While one sign of carrier conducts, the coefficient depends on how the relaxation time changes with energy, and not on its length. The second set of values has scattering in proportion to the density of states, which in doped crystals missed measurements by more, nearly always falling short, and sometimes had the wrong sign.", "The highest power factor is sought among the dopings of 10¹⁷ to 10²¹ per cm³ that give the coefficient the carriers' own sign, and leave the Fermi level within 0.5 eV of the gap.", "Doping only moves the Fermi level in the static crystal's bands, which is crude at 10²¹ per cm³. Phonon drag and polarons are left out, and whether the crystal can be so doped or so heated isn't calculated.", "The remaining notes are on the crystal's structure and ground state.", "The gap in r²SCAN is typically 20 to 30% too narrow, by our tests."], "caution": "Some of these results are doubtful; see the notes after them.", "structure": {"cell": {"a": 7.497, "c": 17.744}, "sites": [["La", "9d", 0.5, 0, 0.5], ["Mg", "3a", 0, 0, 0], ["Mg", "3b", 0, 0, 0.5], ["Sb", "9e", 0.5, 0, 0], ["O", "6c", 0, 0, 0.111], ["O", "18h", 0.1327, 0.8673, 0.687], ["O", "18h", 0.1422, 0.8578, 0.4413]], "relaxed_in": "r²SCAN", "starting_structure": "a calculated one from the Open Quantum Materials Database"}, "values": {"net_doping_per_cm3": [1e+18, 1e+19, 1e+20, 1e+21], "seebeck_coefficient_microvolt_per_K": {"300 K": [-384, -196, -60, null], "600 K": [-475, -281, -112, null], "900 K": [-530, -334, -153, null]}, "seebeck_coefficient_with_scattering_by_density_of_states_microvolt_per_K": {"300 K": [-333, -152, -35, null], "600 K": [-423, -231, -72, null], "900 K": [-475, -280, -104, null]}, "seebeck_coefficient_by_axis_microvolt_per_K": {"a": {"300 K": [-385, -196, -61, null], "600 K": [-476, -282, -114, null], "900 K": [-532, -335, -156, null]}, "c": {"300 K": [-383, -195, -59, null], "600 K": [-473, -278, -110, null], "900 K": [-526, -330, -148, null]}}, "conductivity_over_relaxation_time_1e18_per_ohm_m_s": {"300 K": [0.064, 0.63, 5.8, null], "600 K": [0.061, 0.6, 5.7, null], "900 K": [0.058, 0.58, 5.5, null]}, "conductivity_over_relaxation_time_by_axis_1e18_per_ohm_m_s": {"a": {"300 K": [0.065, 0.64, 6.0, null], "600 K": [0.062, 0.62, 5.9, null], "900 K": [0.06, 0.59, 5.7, null]}, "c": {"300 K": [0.062, 0.61, 5.5, null], "600 K": [0.058, 0.57, 5.3, null], "900 K": [0.054, 0.54, 5.0, null]}}, "fermi_level_above_the_conduction_band_bottom_eV": {"300 K": [-0.05, 0.02, 0.17, null], "600 K": [-0.16, -0.03, 0.16, null], "900 K": [-0.29, -0.1, 0.13, null]}, "conductivity_mass_in_electron_masses": {"300 K": [0.44, 0.45, 0.48, null], "600 K": [0.46, 0.47, 0.5, null], "900 K": [0.49, 0.49, 0.52, null]}, "seebeck_mass_in_electron_masses": {"300 K": [0.43, 0.43, 0.44, null], "600 K": [0.43, 0.44, 0.45, null], "900 K": [0.44, 0.44, 0.45, null]}, "highest_power_factor_over_relaxation_time_1e10_W_per_m_K2_s": {"300 K": 2.7, "600 K": 7.3, "900 K": 13}, "doping_at_that_power_factor_per_cm3": {"300 K": 3e+19, "600 K": 7e+19, "900 K": 1e+20}, "seebeck_coefficient_at_that_power_factor_microvolt_per_K": {"300 K": -130, "600 K": -136, "900 K": -138}, "gap_of_these_bands_eV": 3.6}, "ground_state": {"method": "r²SCAN", "program": "dft", "energy_above_hull_meV_per_atom": 7, "magnetic_order": "none"}, "notes_on_the_results": {"notes": ["The bands have a gap of 3.60 eV, against a gap of 3.66 eV without spin–orbit coupling. r²SCAN puts empty f bands too low and filled ones too high, so these results would be unreliable if the narrow f bands of La lay near a band edge, which this calculation doesn't tell.", "Within 0.3 eV of their bottom, the conduction bands have minima at Γ (one valley).", "A null Seebeck coefficient at one doping is where the Fermi level would lie over 0.5 eV beyond the gap, which wasn't calculated.", "The remaining notes are on the crystal's structure and ground state.", "The crystal lies 7 meV per atom above another structure of this formula, one from our own calculations in space group Cm."]}, "run_times": {"this_property": ["r²SCAN+SOC single point with band energies, 3 runs (22 atoms, 50 k-points): from 13 s (bands at 19 k-points) to 48 s (bands at 60 k-points) on 16 vCPUs, summing to 90 s.", "BoltzTraP2, band interpolation and Boltzmann transport (22 atoms, 19 bands, 73 irreducible k-points): 6 s on 4 vCPUs (AMD EPYC).", "BoltzTraP2, band interpolation and search for valleys (22 atoms, 19 bands, 73 irreducible k-points): 3 s on 4 vCPUs (AMD EPYC).", "Together these used 25 vCPU-minutes."]}}